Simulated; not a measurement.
{"formula": "VSb4O12", "space_group": "P1", "property": "effective masses", "method": {"name": "r²SCAN+U without spin–orbit coupling or phonons, as the bare bands' conductivity masses, averaged over each edge's carriers at 300 K", "program": "The DFT code and BoltzTraP2 26.3.1"}, "notes": ["A carrier's mass is the harmonic mean over directions.", "The distance to the next band is the least at one k-point, among the states within 0.1 eV of the edge.", "A density-of-states mass is that of one band with both spins which would hold as many carriers.", "The moments are held in their order, which a real crystal may have lost at 300 K. Another order, even of nearly the same energy, can halve or double a heavy mass.", "The calculated cell is nearly 2 copies of a smaller one. That folds the bands, so the next band can be the same one, brought from another wavevector.", "These masses can depend strongly on the U, and with the same U two codes differed by a quarter in one of our tests. Real carriers in such a crystal may hop as small polarons, which are left out.", "The remaining notes are on the crystal's structure and ground state.", "r²SCAN+U can choose the wrong magnetic order, or give one to a crystal that really has none.", "A U can give moments to a compound with one d electron that really has none, as it does the metal SrVO₃, and VO₂, whose ions really pair."], "caution": "Some of these results are doubtful; see the notes after them.", "values": {"electron_mass_mₑ": 2.8, "electron_masses_by_direction_mₑ": {"at 4° from the normal to the ac plane": 1.6, "at 6° from [10−1]": 3.8, "at 18° from [101]": 5.1}, "electron_density_of_states_mass_mₑ": 2.3, "effective_density_of_conduction_states_at_300_K_per_cm3": 8.8e+19, "distance_to_the_next_conduction_band_of_its_spin_eV": 0.15, "distance_to_the_conduction_bottom_of_the_other_spin_eV": 0.07, "hole_mass_mₑ": 12, "hole_masses_by_direction_mₑ": {"at 15° from the normal to the bc plane": 8.9, "at 15° from b": 12, "at 5° from the normal to the ab plane": 23}, "hole_density_of_states_mass_mₑ": 7.7, "effective_density_of_valence_states_at_300_K_per_cm3": 5.3e+20, "distance_to_the_next_valence_band_of_its_spin_eV": 0.38, "distance_to_the_valence_top_of_the_other_spin_eV": 0.45}, "structure": {"cell": {"a": 5, "b": 5.42, "c": 7.556, "alpha": 94.93, "beta": 90.15, "gamma": 91}, "sites": [["V", "1a", -0.0016, 0.0001, 0.0013], ["Sb", "1a", 0.0132, 0.3968, 0.3084], ["Sb", "1a", 0.4985, 0.8635, 0.7654], ["Sb", "1a", 0.5151, 0.8715, 0.3021], ["Sb", "1a", 0.9983, 0.3925, 0.776], ["O", "1a", 0.1556, 0.3839, 0.5473], ["O", "1a", 0.1854, 0.7005, 0.8747], ["O", "1a", 0.1938, 0.0589, 0.2128], ["O", "1a", 0.2852, 0.1556, 0.8647], ["O", "1a", 0.3271, 0.5664, 0.2211], ["O", "1a", 0.3581, 0.8881, 0.536], ["O", "1a", 0.6663, 0.5452, 0.7264], ["O", "1a", 0.6708, 0.8675, 0.0295], ["O", "1a", 0.6985, 0.1901, 0.3491], ["O", "1a", 0.8333, 0.0511, 0.7535], ["O", "1a", 0.8348, 0.7036, 0.3583], ["O", "1a", 0.9076, 0.3363, 0.0389]], "relaxed_in": "r²SCAN+U (U = 1 eV on V)", "starting_structure": "a calculated one from the Materials Project"}, "ground_state": {"method": "r²SCAN+U", "program": "dft", "energy_above_hull_meV_per_atom": 69, "magnetic_order": "ferromagnetic", "kind_of_order_is_decided_in_this_method": false}, "notes_on_the_results": {"notes": ["The gap of these bands, 1.60 eV, is well under HSE06's, 2.83, but HSE06 can overstate the gaps of such compounds, so either may be the nearer.", "The remaining notes are on the crystal's structure and ground state.", "The magnetic order is undecided, since the lowest states are too close to rank with confidence."], "on_the_method": {"known_error": "We have no test on magnets or on bands as narrow as its holes', whose masses depend strongly on the functional and the U, and whose real carriers often hop as small polarons."}}, "run_times": {"this_property": ["r²SCAN+U single point with band energies, 5 runs (17 atoms, 192 k-points, spin-polarised): from 46 s (bands at 132 k-points) to 84 s (bands at 320 k-points) on 16 vCPUs (AMD EPYC), summing to 5.3 min.", "BoltzTraP2, band interpolation and Boltzmann transport (17 atoms, 7 bands, 587 irreducible k-points): 11 s on 4 vCPUs (AMD EPYC).", "Together these used 86 vCPU-minutes."]}}